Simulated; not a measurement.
{"material": "amorphous W₅₀Nb₃₂Ni₁₈", "nominal_atomic_percent": {"Nb": 32.0, "Ni": 18.0, "W": 50.0}, "how_its_cells_were_made": "The learned potential PET-MAD-S 1.6 cooled 6 melts of about 100 atoms (starting temperature 2500 to 2900 K) at 20 to 23 K/ps, with its pressure corrected to DFT's, to 45% of their starting temperature, and then to 300 K in a few ps. VASP, in r²SCAN at one k-point, without spin, then relaxed each glass's atoms and volume at 0 K. So fast a quench leaves more disorder than a real glass has, and the composition may really crystallise or unmix.", "cell": "Number 5 of 6. One cell's values scatter about the glass's.", "atoms_in_the_cell": {"Nb": 32, "Ni": 18, "W": 50}, "structure": {"method": "A learned potential's quench, relaxed in r²SCAN by VASP.", "cubic_cell_side_angstrom": 11.688, "positions_angstrom": {"Nb": [[10.89, 5.59, 4.45], [10.44, 9.32, 10.65], [6.19, 6.85, 9.65], [1.22, 1.09, 5.46], [3.38, 5.72, 1.24], [4.8, 2.87, 1.45], [3.35, 10.16, 0.33], [7.02, 1.13, 9.07], [4.86, 0.38, 7.74], [3.18, 2.89, 6.75], [5.81, 5.2, 5.68], [8.92, 5.83, 1.97], [5.09, 9.2, 7.56], [9.18, 2.36, 10.17], [1.33, 7.86, 0.46], [8.3, 3.73, 4.33], [10.54, 2.42, 5.12], [10.46, 8.21, 5.29], [4.74, 0.83, 10.9], [7.13, 8.13, 2.49], [4.54, 1.27, 4.69], [5.65, 9.85, 10.08], [0.4, 1.26, 2.35], [2.53, 10.81, 3.44], [6.3, 2.6, 6.48], [11.49, 0.1, 10.72], [1.83, 3.59, 1.54], [2.87, 11.09, 6.64], [7.14, 11.11, 6.55], [10.18, 11.3, 6.14], [0.47, 10.2, 1.4], [10.8, 4.59, 9.06]], "Ni": [[11.23, 6.55, 7.26], [4.85, 2.53, 8.86], [10.53, 8.98, 7.78], [4.2, 5.62, 10.62], [4.81, 10.58, 5.21], [3.34, 10.43, 9.19], [4.62, 0.34, 2.01], [4.8, 9.6, 2.92], [1.16, 7.16, 5.74], [8.0, 1.18, 5.21], [2.79, 1.74, 3.08], [6.47, 2.14, 3.32], [1.41, 9.67, 10.33], [4.37, 7.01, 7.17], [1.75, 3.56, 8.83], [2.83, 8.41, 2.32], [8.39, 8.87, 6.55], [0.71, 8.35, 3.48]], "W": [[7.98, 8.15, 11.54], [3.39, 7.84, 9.9], [4.67, 4.84, 8.24], [0.55, 10.82, 8.22], [8.89, 10.41, 1.63], [8.24, 6.73, 4.62], [6.37, 4.98, 3.0], [0.35, 7.52, 9.38], [8.38, 5.21, 10.81], [9.87, 1.36, 0.75], [11.1, 10.84, 3.77], [6.1, 8.52, 5.06], [9.08, 2.24, 7.38], [0.9, 9.75, 5.69], [2.06, 6.23, 3.51], [1.32, 3.62, 4.25], [9.01, 1.08, 3.1], [8.4, 11.16, 10.9], [6.27, 5.83, 0.61], [3.33, 3.32, 10.76], [2.06, 5.84, 8.17], [10.26, 8.16, 2.14], [10.63, 4.08, 0.2], [3.24, 8.52, 5.02], [7.42, 4.28, 8.43], [1.37, 5.35, 10.89], [0.2, 5.84, 1.86], [6.21, 10.3, 0.88], [7.89, 9.17, 8.95], [7.12, 6.88, 7.14], [9.52, 11.42, 8.58], [9.2, 6.93, 8.86], [0.4, 4.09, 6.65], [2.4, 1.1, 9.23], [9.19, 5.05, 6.57], [6.19, 3.6, 10.76], [4.79, 8.0, 0.57], [0.65, 2.5, 10.78], [6.67, 11.18, 3.37], [4.74, 6.94, 3.36], [2.46, 0.97, 0.62], [10.49, 6.71, 11.35], [2.14, 8.53, 7.73], [7.03, 1.12, 0.82], [11.59, 1.76, 8.13], [4.0, 4.01, 3.81], [8.6, 9.78, 4.23], [7.96, 3.42, 1.28], [10.52, 3.49, 2.67], [2.98, 5.41, 5.76]]}}, "density": {"method": "The volume that VASP's r²SCAN gave after the learned potential's quench.", "known_error": "Against 31 measured amorphous metals it was 3% high on average, and its root-mean-square error in a change was 9%.", "g_per_cm3": 13.7}, "resistivity": {"method": "Calculated by the Kubo–Greenwood formula, in r²SCAN without spin, by our plane-wave PAW DFT code, at 500 eV on a shifted 3×3×3 mesh. The formula's delta function is broadened to a half-width of 0.1 eV at 1/e of its height. The conductivity is averaged over the axes. The structure is VASP's relaxed one, with no thermal motion, so the temperature enters only by the Fermi function. Spin–orbit coupling, localisation beyond the cell, and a real sample's impurities, voids and surfaces are left out.", "known_error": "It narrowly missed our bar on 93 measured amorphous metals with under 40% of Mn, Fe and Co. It was about 10% low on average, and the root-mean-square error of the logarithm was 26% (32% among films), against 53% for one constant. By a split made afterwards, the 71 that are based on transition metals give 21% against 28%, with 83% of clearly different pairs in the right order, where our bar is 85%. All ten that measure over 300 µΩ cm came out at 0.4 to 0.7 of that. Only one of the 93 held nitrogen, and none was a boride or phosphide of an early transition metal.", "cautions": ["Some of these results are doubtful; see the notes after them."], "at_300_k_microohm_cm": 127.0, "at_other_broadenings_microohm_cm": {"0.05 eV": 131.0, "0.2 eV": 122.0, "0.4 eV": 122.0}, "notes_on_the_results": {"cautions": ["In this cell, Bragg reflections are stronger than in most of our glasses, and such partial order can lower the resistivity.", "Among the checked alloys that were calculated at 100 to 200 µΩ cm, one constant did as well as this method (22%), so a small difference from another such alloy may not be real."]}}, "density_of_states": {"method": "Our sums over the same levels, in r²SCAN without spin, by our plane-wave PAW DFT code, each broadened by exp(−x²/s²) with s = 0.15 eV, and counting both spins.", "known_error": "It wasn't checked against measurements. A measured Sommerfeld coefficient is larger than the bare one, by the electrons' coupling to vibrations and spins.", "at_the_fermi_level_per_ev_and_atom": 0.82}, "run_times": ["r²SCAN ground state and Kubo–Greenwood sums in our DFT code (100 atoms): 348 s on 16 vCPUs (AMD EPYC)."]}